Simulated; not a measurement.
{"formula": "Cu3Ag", "space_group": "Pmmm", "property": "plasma frequency and Fermi velocity", "method": {"name": "r²SCAN", "program": "The DFT code and BoltzTraP2 26.3.1", "known_error": "In our tests on 28 metals, its plasma frequencies missed the measured ones by 13% in the median and were mostly too high, most of all in the magnets Fe and FeSn, at 1.7 and 2.6 times the measured."}, "notes": ["BoltzTraP2 interpolated the bands from 6025 irreducible k-points. The sums over the Fermi surface are at 300 K, without spin–orbit coupling. The plasma frequency is Drude's, unscreened. All electrons are taken to have one mean free path λ, which isn't calculated. Correlations that make electrons heavier are left out."], "caution": "The crystal's structure or ground state is in some doubt; see the notes after the results.", "structure": {"cell": {"a": 2.727, "b": 3.41, "c": 11.148}, "sites": [["Cu", "1a", 0, 0, 0], ["Cu", "1c", 0, 0, 0.5], ["Cu", "2q", 0, 0, 0.225], ["Cu", "2t", 0.5, 0.5, 0.1138], ["Ag", "2t", 0.5, 0.5, 0.3637]], "relaxed_in": "r²SCAN", "starting_structure": "a calculated one from the Open Quantum Materials Database"}, "values": {"plasma_frequency_eV": 8.33, "rms_fermi_velocity_1e5_m_per_s": 11.1, "resistivity_times_mean_free_path_1e-16_ohm_m2": 8.06, "lowest_plasma_frequency_eV": 8.1, "highest_plasma_frequency_eV": 8.59, "resistivity_times_mean_free_path_along_best_axis_1e-16_ohm_m2": 7.71, "resistivity_times_mean_free_path_along_worst_axis_1e-16_ohm_m2": 8.42}, "ground_state": {"method": "r²SCAN", "program": "dft", "energy_above_hull_meV_per_atom": 86, "magnetic_order": "none"}, "notes_on_the_results": {"notes": ["The plasma frequency is 8.59 eV along b, 8.29 along c and 8.10 along a, with a root mean square of 8.33. On their own k-mesh, these sums have 0.28 states per eV and atom at the Fermi level.", "The resistivity times λ is 7.71 × 10⁻¹⁶ Ω m² along b, 8.09 along a and 8.42 along c, with a harmonic mean of 8.06.", "The remaining notes are on the crystal's structure and ground state.", "Another structure of this formula, one from OQMD in space group P4/nmm, lies 28 meV per atom below the crystal."]}, "run_times": {"this_property": ["r²SCAN single point with band energies (8 atoms, 420 k-points, bands at 140 k-points): 17 s on 4 vCPUs (AMD EPYC).", "r²SCAN single point with band energies, 16 runs (8 atoms, 420 k-points): from 11 s (bands at 320 k-points) to 18 s (bands at 737 k-points) on 16 vCPUs (AMD EPYC), summing to 3.8 min.", "BoltzTraP2, band interpolation and Boltzmann transport, 4 runs (8 atoms, 8 bands): from 14 s (840 irreducible k-points) to 49 s (2,212 irreducible k-points) on 4 vCPUs (AMD EPYC), summing to 1.7 min.", "BoltzTraP2, band interpolation and Boltzmann transport (8 atoms, 8 bands, 6,025 irreducible k-points): 1.8 min on 32 vCPUs (Intel Xeon).", "Together these used 2.1 vCPU-hours."]}}